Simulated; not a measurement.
{"formula": "Tl2UNpS6", "space_group": "P2_1/c", "property": "orbital make-up of the electronic states", "method": {"name": "r²SCAN+rVV10, with Löwdin's projections of the states", "program": "our DFT code", "known_error": "In our tests on 61 crystals, our DFT code and VASP agreed within 0.05 eV on a centre and 1 point on a share nine times in ten, but another choice of orbitals often changes a share by 10 to 60% of itself, and typically moves a centre by 0.1 eV, or by 0.3 for an early metal's d and 0.7 for a metal's p."}, "notes": ["Our DFT code projects the states on free atoms' orbitals, made orthogonal by Löwdin's method, and our own script averages over energy, so counts and shares are approximate.", "A shell's centre is the mean energy of the middle 80% of its filled states, over all its element's atoms, and its marks are the means around their 10% and 90% points. Its count includes its share of the bonds, so a formally empty shell has one too.", "Energies are from the valence-band top, and states are counted down to −12 eV, or −17 for Tl 6s, Tl 6p, U 6d, Np 6d and S 3p. A shell may have gaps between its marks, so its centre is a mean and needn't be a level. Weight in a distant band can pull a mark far out, and the centre too.", "In reality the 5f states of U and Np are much changed by spin–orbit coupling and by correlation, which are left out, so their figures are only a rough guide.", "The shares of the highest filled and the lowest empty state are means over any states that are degenerate with them. Those within 0.3 eV can differ, since a flatter band nearby can outweigh that state.", "The rest of the states lies in shells that aren't named, such as most elements' outer s, or in no orbital, as between the atoms. Most metals' empty p shells aren't projected on, so their neighbours' counts and shares take in part of that weight.", "The d shells of U and Np are wide enough to take in part of the neighbours' states, so their weight in the filled states can be too high.", "These states are calculated without spin–orbit coupling, which would split Tl 6p.", "The remaining notes are on the crystal's structure and ground state.", "A partly filled 5f shell has several states in r²SCAN, and a calculation can end in one that is up to 0.1 eV per atom above the lowest, with another gap and another ranking of the magnetic orders.", "The ground state's moments on neptunium are the spins alone, without the orbital moments that spin–orbit coupling brings. The real moments on neptunium, and their order, may be quite different, or they may vanish.", "r²SCAN puts the filled 5f levels of neptunium too high and the empty ones too low, so the real gap may be much wider than r²SCAN's.", "The ground state's two gaps alone don't show whether spin–orbit coupling has inverted the bands.", "With spin–orbit coupling a gap in r²SCAN+rVV10 is usually too narrow, unless the bands are inverted, so it needn't be nearer the real one than the gap without.", "r²SCAN+rVV10 can choose the wrong magnetic order, or give one to a crystal that really has none."], "values": {"filled_shells": {"Tl 6s": {"electrons_per_atom": 1.9, "centre_eV": -3.79, "lower_mark_eV": -5.3, "upper_mark_eV": -0.9}, "Tl 6p": {"electrons_per_atom": 0.8, "centre_eV": null, "lower_mark_eV": null, "upper_mark_eV": -1.4}, "U 6d": {"electrons_per_atom": 2.9, "centre_eV": null, "lower_mark_eV": null, "upper_mark_eV": -1.8}, "U 5f": {"electrons_per_atom": 2.8, "centre_eV": -1.67, "lower_mark_eV": -2.8, "upper_mark_eV": -0.6}, "Np 6d": {"electrons_per_atom": 2.3, "centre_eV": null, "lower_mark_eV": null, "upper_mark_eV": -1.6}, "Np 5f": {"electrons_per_atom": 3.9, "centre_eV": -1.07, "lower_mark_eV": -2.2, "upper_mark_eV": -0.4}, "S 3p": {"electrons_per_atom": 4.3, "centre_eV": -2.2, "lower_mark_eV": -3.9, "upper_mark_eV": -0.8}}, "shares_within_0.3_eV_of_the_valence_band_top_percent": {"S 3p": 56, "Np 5f": 28, "U 5f": 7, "Tl 6s": 5, "Np 6d": 1, "Tl 6p": 1, "U 6d": 1, "the rest": 2}, "shares_within_0.3_eV_of_the_conduction_band_bottom_percent": {"U 5f": 79, "Np 5f": 13, "S 3p": 4, "Np 6d": 1, "Tl 6p": 1, "the rest": 1}, "shares_of_the_highest_filled_state_percent": {"S 3p": 58, "Np 5f": 39, "Tl 6s": 1, "U 6d": 1, "Tl 6p": 1, "the rest": 1}, "shares_of_the_lowest_empty_state_percent": {"U 5f": 77, "Np 5f": 17, "Tl 6p": 2, "S 3p": 2, "Np 6d": 1, "the rest": 1}, "other_spins_edge_below_the_valence_band_top_eV": 0.18, "other_spins_edge_above_the_conduction_band_bottom_eV": 0.09, "top_and_bottom_have_opposite_spins": false}, "structure": {"cell": {"a": 7.196, "b": 7.188, "c": 12.504, "beta": 125.19}, "sites": [["Tl", "4e", 0.2461, 0.0378, 0.7506], ["U", "2a", 0, 0, 0], ["Np", "2d", 0.5, 0, 0.5], ["S", "4e", 0.1664, 0.2128, 0.4656], ["S", "4e", 0.2514, 0.7018, 0.4653], ["S", "4e", 0.3135, 0.005, 0.2443]], "relaxed_in": "r²SCAN+rVV10", "starting_structure": "a calculated one from the Alexandria database"}, "ground_state": {"method": "r²SCAN+rVV10", "program": "our DFT code", "energy_above_hull_meV_per_atom": 89, "magnetic_order": "ferromagnetic"}, "notes_on_the_results": {"notes": ["Part of Tl 6p lies far down, among the s bands, which pull its lower mark down to −11.9 eV, and can pull its centre too, which comes out at −4.06 eV, so neither is given as a value.", "Part of U 6d lies far down, among the s bands, which pull its lower mark down to −12.2 eV, and can pull its centre too, which comes out at −4.90 eV, so neither is given as a value.", "Part of Np 6d lies far down, among the s bands, which pull its lower mark down to −12.1 eV, and can pull its centre too, which comes out at −4.52 eV, so neither is given as a value."]}, "run_times": {"this_property": ["Our DFT code, r²SCAN+rVV10 single point with density of states (20 atoms, 48 k-points, 384-point k-mesh for the density of states, spin-polarised): 3.5 min on 16 vCPUs (Intel Xeon)."]}}